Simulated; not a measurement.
{"formula": "CaLa2ScBi4", "space_group": "P2/m", "property": "optical response and colour of a metal", "method": {"name": "r²SCAN+rVV10", "program": "dft", "known_error": "In our tests on 21 metals, its reflectance near 633 nm missed the measured one by 4 percentage points in the median, but by 19 to 28 in copper, TiN and AuAl₂, and in an earlier test by 38 in VN."}, "notes": ["The spectrum is that of independent particles, without local fields or spin–orbit coupling. The free electrons' damping isn't calculated, but taken as 0.1 eV. The transitions between bands are smeared by 0.1 eV, and their lifetimes, which would smooth peaks and dips, are left out.", "A reflectance is a flat surface's at normal incidence, and the colour is that of its mirror reflection in daylight. They and ε are means over polarisations. The film is free-standing and has that mean ε, and the sunlight is AM1.5G. The sphere is far smaller than the wavelength, and a value for a range is a mean over photon energy. The dip is the lowest clear local minimum from 390 to 750 nm, and its place is only rough.", "r²SCAN+rVV10 misplaces the f levels of La, so the transitions from or to them are unreliable.", "The lowest plasmon is taken as the first energy at which ε₁ rises through zero with an ε₂ under 2, or under 5 if that zero is sharp. The strongest peak of energy loss can lie far higher. Over 8 eV ε₁ often grazes zero, so the plasmon can be many eV wide, and another zero could have counted. Its energy hasn't been tested against measurement."], "structure": {"cell": {"a": 7.71, "b": 4.57, "c": 7.984, "beta": 109.78}, "sites": [["Ca", "1a", 0, 0, 0], ["La", "1e", 0.5, 0.5, 0], ["La", "1g", 0.5, 0, 0.5], ["Sc", "1f", 0, 0.5, 0.5], ["Bi", "2m", 0.2282, 0, 0.7335], ["Bi", "2n", 0.2344, 0.5, 0.2556]], "relaxed_in": "r²SCAN+rVV10", "starting_structure": "a calculated one from the Alexandria database"}, "values": {"unscreened_plasma_energy_of_free_electrons_eV": 2.6, "least_unscreened_plasma_energy_over_polarisations_eV": 2.32, "polarisation_of_plasmon_and_onset": "in the direction in which the crystal conducts best", "lowest_plasmon_eV": 13.5, "interband_onset_eV": null, "reflectance_percent": {"450 nm": 40, "550 nm": 34, "633 nm": 33, "650 nm": 34}, "permittivity_at_633_nm": {"ε1": 5.3, "ε2": 8.1}, "dip_in_reflectance": {"wavelength_nm": 600, "reflectance_percent": 31}, "interband_ε2": {"0.5 eV": 16, "0.75 eV": 22, "1 eV": 17, "1.25 eV": 14, "1.5 eV": 11, "2 eV": 7.8, "3 eV": 13, "5 eV": 9.7}, "colour_CIELAB": {"L*": 65, "a*": 0, "b*": -8, "C*": 8}, "sunlight_absorbed_by_an_opaque_piece_percent": 59, "daylight_through_a_10_nm_film_percent": 43, "width_of_hyperbolic_range_eV": 0.0, "absorption_of_a_small_sphere_in_water_um2_per_um3": {"400 to 700 nm": 13, "700 to 1350 nm": 8.2}, "mean_interband_ε2_from_800_to_2500_nm": 17}, "ground_state": {"method": "r²SCAN+rVV10", "program": "dft", "energy_above_hull_meV_per_atom": 77, "magnetic_order": "none"}, "notes_on_the_results": {"notes": ["The free electrons' plasma energy is 2.60 eV (2.8 nearly perpendicular to the bc plane, 2.6 along b and 2.3 at 8° from c). The plasmon is given for light polarised in the direction in which the crystal conducts best. That polarisation's ε₁ first rises through zero at 0.49 eV, but with an ε₂ of 15 that is too damped to count as a plasmon. The lowest zero that is sharp, or has little loss, is the plasmon at 13.50 eV.", "Up to 8 eV, the mean ε₂ of the transitions between bands has local peaks of 23 at 0.7 eV and 13 at 2.9 eV. For light polarised in the direction in which the crystal conducts best, the ε₂ of the transitions between bands is already over 1 at 0.3 eV, the lowest energy that is looked at, so no onset is given. A clear window, in which it stays under 1 just above the plasmon, is looked for only where the plasmon lies under 5 eV.", "Between 0.5 and 5 eV, a small sphere of it in water absorbs with its most prominent peak at 1.92 eV, where its cross-section for each volume is 13 μm² per μm³ and ε is 1.9 + 8.1i for the polarisation that absorbs most. By 5 eV that cross-section has risen further, to 52. The sphere's plasmon needs ε₁ near −3.5 and a small ε₂.", "From 0.91 eV to 1.22 eV, ε₁ is negative for one polarisation and positive for another, and that is the widest of several such stretches. But to count as hyperbolic it has to be larger in size than ε₂ in both, and no such range is 0.05 eV wide. Within that stretch it comes nearest at 1.04 eV, where ε is −1.4 + 20i perpendicular to the bc plane and 7.4 + 15i along c."]}, "run_times": {"this_property": ["r²SCAN+rVV10 single point with independent-particle optics (8 atoms, 240 k-points, 120-point k-mesh for the optics, 157 bands, k·p interpolation between the k-points): 34 s on 16 vCPUs (AMD EPYC)."]}}